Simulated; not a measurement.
{"formula": "Na2AuAs", "space_group": "Cmcm", "property": "electronic permittivity and Born charges", "method": {"name": "HSE06 perturbation theory, with the ions held, on the structure from r²SCAN", "program": "dft", "known_error": "In our tests of HSE06 on 19 crystals without moments, the electronic permittivity was typically 2% from the measured one, and at worst 35% too low."}, "notes": ["The structure's stability wasn't tested in HSE06.", "The values leave out spin–orbit coupling.", "The remaining notes are on the crystal's structure and ground state.", "With spin–orbit coupling a gap in r²SCAN is usually too narrow, so it needn't be nearer the real one than the gap without."], "caution": "Some of these results are doubtful; see the notes after them.", "structure": {"cell": {"a": 8.792, "b": 7.092, "c": 5.755}, "sites": [["Na", "8g", 0.1792, 0.3464, 0.25], ["Au", "4a", 0, 0, 0], ["As", "4c", 0, 0.71, 0.25]], "relaxed_in": "r²SCAN", "starting_structure": "a calculated one from the Materials Project"}, "values": {"electronic_permittivity": null, "refractive_index": null, "principal_refractive_indices": null, "birefringence": null, "reflectance_below_the_gap": null, "electronic_polarisability_Å3_per_formula_unit": null, "electronic_permittivity_tensor": null, "born_charges_e": null}, "ground_state": {"method": "r²SCAN", "program": "dft", "energy_above_hull_meV_per_atom": 0, "magnetic_order": "none"}, "notes_on_the_results": {"notes": ["Those differ slightly, which adds to the error of any difference between the runs, and can by itself fail a check.", "The numbers that follow are only as calculated, and are too unsure to count as results. The response to a field didn't converge with the k-points of our usual mesh, and no finer one was run.", "Electronic permittivity ε∞, with the ions held: 6.22 along a, 8.77 along b and 14.17 along c, with a mean of 9.72. Well below the gap and above the vibrations, the mean gives a refractive index of 3.118, and the birefringence is 1.272.", "Born charges in e, as means over directions: Na +1.19, Au +0.32 (principal values −0.80, −0.80 and +2.56), As −2.70 (principal values −3.24, −3.21 and −1.65).", "Where the gap without exact exchange is narrow or closed, as it is here, HSE06's electronic permittivity can be far off.", "The remaining notes are on the crystal's structure and ground state.", "At its size, the gap in r²SCAN is typically 20 to 40% too narrow, by our tests, and can be under half the real one."]}, "run_times": {"this_property": ["HSE06 single point (8 atoms, 48 k-points): 11 s on 16 vCPUs (AMD EPYC).", "HSE06 DFPT permittivity and Born charges with their ground state (8 atoms, 48 k-points): 13 min on 16 vCPUs (AMD EPYC).", "r²SCAN DFPT permittivity and Born charges with their ground state (8 atoms, 48 k-points): 3.0 min on 4 vCPUs (AMD EPYC).", "r²SCAN DFPT permittivity and Born charges with their ground state (8 atoms, 240 k-points, further k-points of its own for the field's response): 73 s on 16 vCPUs (AMD EPYC).", "Together these used 4.0 vCPU-hours."]}}